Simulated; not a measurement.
{"formula": "Ca2RuCu3Ge4", "space_group": "P-4m2", "property": "orbital make-up of the electronic states", "method": {"name": "r²SCAN, with Löwdin's projections of the states", "program": "our DFT code", "known_error": "In our tests on 61 crystals, our DFT code and VASP agreed within 0.05 eV on a centre and 1 point on a share nine times in ten, but another choice of orbitals often changes a share by 10 to 60% of itself, and typically moves a centre by 0.1 eV, or by 0.3 for an early metal's d and 0.7 for a metal's p."}, "notes": ["Our DFT code projects the states on free atoms' orbitals, made orthogonal by Löwdin's method, and our own script averages over energy, so counts and shares are approximate.", "A shell's centre is the mean energy of the middle 80% of its filled states, over all its element's atoms, and its marks are the means around their 10% and 90% points. Its count includes its share of the bonds, so a formally empty shell has one too.", "Energies are from the Fermi level, and states are counted down to −12 eV, or −17 for Ge 4s and Ge 4p. A shell may have gaps between its marks, so its centre is a mean and needn't be a level. Weight in a distant band can pull a mark far out, and the centre too.", "Densities of states are of both spins, and are converged to about 5%, except beside narrow peaks and in dips. Those at the Fermi level are averaged over about 0.1 eV, so beside a steep edge they take in its tail.", "The rest of the states lies in shells that aren't named, such as most elements' outer s, or in no orbital, as between the atoms. Most metals' empty p shells aren't projected on, so their neighbours' counts and shares take in part of that weight.", "The empty d shell of Ca is projected on for the shares, and not for the counts.", "The d shell of Ca is wide enough to take in part of the neighbours' states, so its weight at the Fermi level can be too high."], "values": {"filled_shells": {"Ru 4d": {"electrons_per_atom": 7.6, "centre_eV": -2.44, "lower_mark_eV": -4.8, "upper_mark_eV": -0.7}, "Cu 3d": {"electrons_per_atom": 9.7, "centre_eV": -3.7, "lower_mark_eV": -4.6, "upper_mark_eV": -2.6}, "Ge 4s": {"electrons_per_atom": 1.6, "centre_eV": -8.9, "lower_mark_eV": -11.1, "upper_mark_eV": -3.1}, "Ge 4p": {"electrons_per_atom": 3.3, "centre_eV": -3.37, "lower_mark_eV": -6.4, "upper_mark_eV": -0.8}}, "states_at_the_fermi_level_per_eV_per_atom": 0.49, "mean_states_per_eV_per_atom_in_ranges_from_the_fermi_level": {"−1.5 to 0 eV": 0.43, "−0.3 to 0 eV": 0.41, "0 to 0.3 eV": 0.46, "0 to 1.5 eV": 0.4}, "shares_at_the_fermi_level_percent": {"Ge 4p": 34, "Ru 4d": 28, "Ca 3d": 14, "Cu 3d": 10, "Ge 4s": 5, "the rest": 10}, "states_at_the_fermi_level_per_eV_per_atom_of_its_element": {"Ca 3d": 0.35, "Ru 4d": 1.37, "Cu 3d": 0.16, "Ge 4s": 0.059, "Ge 4p": 0.42}}, "structure": {"cell": {"a": 4.097, "c": 10.312}, "sites": [["Ca", "2g", 0, 0.5, 0.2544], ["Ru", "1a", 0, 0, 0], ["Cu", "1b", 0.5, 0.5, 0], ["Cu", "2g", 0, 0.5, 0.6348], ["Ge", "1c", 0.5, 0.5, 0.5], ["Ge", "1d", 0, 0, 0.5], ["Ge", "2g", 0, 0.5, 0.8687]], "relaxed_in": "r²SCAN", "starting_structure": "a calculated one from the Alexandria database"}, "ground_state": {"method": "r²SCAN", "program": "our DFT code", "energy_above_hull_meV_per_atom": 59, "magnetic_order": "none"}, "notes_on_the_results": {"notes": ["Within 1.5 eV of the Fermi level the density of states, per eV and atom and averaged over about 0.1 eV, is highest (0.79) at the lower end of that range. Within 1.5 eV of the Fermi level it is lowest (0.30) at −0.65 eV."]}, "run_times": {"this_property": ["Our DFT code, r²SCAN single point with density of states, 2 runs (10 atoms, 324 k-points, 1,792-point k-mesh for the density of states): 38 to 41 s each on 16 vCPUs (AMD EPYC).", "Of these, the runs added for the analysis of the shells (methods run: r²SCAN) used 10 vCPU-minutes.", "Of these, the runs added for the analysis of the Fermi level (methods run: r²SCAN) used 11 vCPU-minutes.", "A calculation may also rest on runs that weren't added for it."]}}